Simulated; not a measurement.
{"formula": "PdPt4Ag4", "space_group": "I4/mmm", "property": "orbital make-up of the electronic states", "method": {"name": "r²SCAN, with Löwdin's projections of the states", "program": "our DFT code", "known_error": "In our tests on 61 crystals, our DFT code and VASP agreed within 0.05 eV on a centre and 1 point on a share nine times in ten, but another choice of orbitals often changes a share by 10 to 60% of itself, and typically moves a centre by 0.1 eV, or by 0.3 for an early metal's d and 0.7 for a metal's p."}, "notes": ["Our DFT code projects the states on free atoms' orbitals, made orthogonal by Löwdin's method, and our own script averages over energy, so counts and shares are approximate.", "A shell's centre is the mean energy of the middle 80% of its filled states, over all its element's atoms, and its marks are the means around their 10% and 90% points. Its count includes its share of the bonds, so a formally empty shell has one too.", "Energies are from the Fermi level, and states are counted down to −12 eV. A shell may have gaps between its marks, so its centre is a mean and needn't be a level. Weight in a distant band can pull a mark far out, and the centre too.", "Densities of states are of both spins, and are converged to about 5%, except beside narrow peaks and in dips. Those at the Fermi level are averaged over about 0.1 eV, so beside a steep edge they take in its tail.", "The rest of the states lies in shells that aren't named, such as most elements' outer s, or in no orbital, as between the atoms. Most metals' empty p shells aren't projected on, so their neighbours' counts and shares take in part of that weight.", "These states are calculated without spin–orbit coupling, which would split Pt 5d."], "values": {"filled_shells": {"Pd 4d": {"electrons_per_atom": 9.4, "centre_eV": -2.06, "lower_mark_eV": -4.5, "upper_mark_eV": -0.6}, "Pt 5d": {"electrons_per_atom": 9.1, "centre_eV": -2.64, "lower_mark_eV": -5.4, "upper_mark_eV": -0.5}, "Ag 4d": {"electrons_per_atom": 9.8, "centre_eV": -4.28, "lower_mark_eV": -5.7, "upper_mark_eV": -2.2}}, "states_at_the_fermi_level_per_eV_per_atom": 0.57, "mean_states_per_eV_per_atom_in_ranges_from_the_fermi_level": {"−1.5 to 0 eV": 1.33, "−0.3 to 0 eV": 0.87, "0 to 0.3 eV": 0.52, "0 to 1.5 eV": 0.33}, "shares_at_the_fermi_level_percent": {"Pt 5d": 68, "Pd 4d": 9, "Ag 4d": 7, "the rest": 16}, "states_at_the_fermi_level_per_eV_per_atom_of_its_element": {"Pd 4d": 0.46, "Pt 5d": 0.87, "Ag 4d": 0.094}}, "structure": {"cell": {"a": 8.485, "c": 4.009}, "sites": [["Pd", "2a", 0, 0, 0], ["Pt", "8i", 0.3401, 0, 0], ["Ag", "8h", 0.334, 0.334, 0]], "relaxed_in": "r²SCAN", "starting_structure": "a calculated one from the Alexandria database"}, "ground_state": {"method": "r²SCAN", "program": "our DFT code", "energy_above_hull_meV_per_atom": 85, "magnetic_order": "none"}, "notes_on_the_results": {"notes": ["Within 1.5 eV of the Fermi level the density of states, per eV and atom and averaged over about 0.1 eV, is highest (1.75) at −0.65 eV. Within 1.5 eV of the Fermi level it is lowest (0.23) at the upper end of that range."]}, "run_times": {"this_property": ["Our DFT code, r²SCAN single point with density of states (9 atoms, 10×10×10 k-mesh, 18×18×18 k-mesh for the density of states): 23 s on 16 vCPUs (AMD EPYC)."]}}